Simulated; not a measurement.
{"formula": "Na2Cd(SeO4)2·2H2O", "space_group": "P2_1/c", "property": "band gap", "method": {"name": "HSE06, without phonons or spin–orbit coupling, but for the values that name the coupling", "program": "dft"}, "notes": ["Coordinates of k are in the reciprocal axes of the conventional cell."], "values": {"band_gap_eV": 5.14, "gap_type": "indirect", "valence_top_at": "zone-boundary point k = (0.5, 0, 0)", "conduction_bottom_at": "Γ", "least_direct_gap_eV": 5.24, "least_direct_gap_at": "Γ", "band_gap_with_spin_orbit_eV": 5.14}, "structure": {"cell": {"a": 5.96, "b": 13.264, "c": 5.804, "beta": 106.1}, "sites": [["Na", "4e", 0.422, 0.1221, 0.7565], ["Cd", "2a", 0, 0, 0], ["H", "4e", 0.1015, 0.2097, -0.003], ["H", "4e", 0.3129, 0.16, 0.182], ["Se", "4e", 0.2369, 0.6188, 0.0719], ["O", "4e", 0.023, 0.1694, 0.4908], ["O", "4e", 0.1966, 0.1476, 0.0271], ["O", "4e", 0.2553, 0.5397, 0.8564], ["O", "4e", 0.2905, 0.5541, 0.3261], ["O", "4e", 0.4461, 0.7019, 0.0902]], "relaxed_in": "r²SCAN", "starting_structure": "a measured one from the Crystallography Open Database"}, "ground_state": {"method": "r²SCAN", "program": "dft", "energy_above_hull_meV_per_atom": 0, "band_gap_eV": 3.89, "magnetic_order": "none"}, "notes_on_the_results": {"notes": ["Spin–orbit coupling doesn't change the gap in r²SCAN on this structure, and so is taken not to change HSE06's."], "on_the_method": {"known_error": "In our tests on crystals other than halides to which it gave 4 to 6 eV, HSE06 missed 14 measured band gaps by 0.4 eV on average, nearly always too narrow, and 28 edges of absorption by as much, either way."}}, "run_times": {"this_property": ["HSE06 single point with band energies (38 atoms, 20 k-points, bands at 6 k-points): 47 s on 16 vCPUs (AMD EPYC).", "r²SCAN+SOC single point with band energies (38 atoms, 20 k-points, with a search for the band edges over many further k-points): 29 s on 16 vCPUs (AMD EPYC).", "Together these used 20 vCPU-minutes.", "Of these, the runs added for a study of the band edges with spin–orbit coupling (methods run: r²SCAN+SOC) used 7.7 vCPU-minutes.", "A calculation may also rest on runs that weren't added for it."]}}